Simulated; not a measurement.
{"formula": "W2O2(PO4)(P2O7)", "space_group": "P2_1/c", "property": "electric field gradients and quadrupole couplings", "method": {"name": "r²SCAN+U (U = 3 eV on W)", "program": "dft", "known_error": "In our tests on 74 crystals, none a known magnet or with a U, 83 quadrupole couplings lay typically 10% from the measured ones, but small ones can be far off, and in four salts with nearly degenerate d orbitals Fe's Mössbauer splittings were mostly 1.6 to 3 times too large."}, "notes": ["The gradients are for atoms at rest. Vzz is the tensor's principal value of largest size. A coupling is the size of eQVzz/h, for the isotope's tabulated quadrupole moment Q (Stone, IAEA, INDC(NDS)-0833, 2021). A site's number counts its element's sites in the structure's order.", "Spin–orbit coupling is left out, which can move the gradients at and beside W. In our tests it moved some heavy elements' by next to nothing, and Bi's in Bi₂Se₃ by over half.", "We haven't compared a gradient at W1 and W2 with measurement, so the known error doesn't cover it.", "The gradients are those of the magnetic state, whose order, uneven filling of the orbitals or slight distortion can give a site a gradient or an asymmetry that the structure's symmetry forbids. Where it makes a site's atoms differ, the largest is given. An NQR line leaves out the hyperfine field of that order, which would split it.", "The remaining notes are on the crystal's structure and ground state.", "The gap in r²SCAN+U may be too narrow, but a U on Mo or W can also open a gap in a crystal that is really a metal.", "The magnetic orders were compared without spin–orbit coupling, which is strong on W, and can change which is lowest.", "r²SCAN+U can choose the wrong magnetic order, or give one to a crystal that really has none.", "A U can give moments to a compound with one d electron that really has none, as it does the metal SrVO₃, and VO₂, whose ions really pair."], "caution": "Some of these results are doubtful; see the notes after them.", "structure": {"cell": {"a": 9.817, "b": 18.874, "c": 6.346, "beta": 107.18}, "sites": [["W", "4e", 0.0652, 0.1629, 0.3912], ["W", "4e", 0.3861, 0.6273, 0.8165], ["P", "4e", 0.0391, 0.6737, 0.6555], ["P", "4e", 0.2995, 0.5901, 0.2697], ["P", "4e", 0.3081, 0.0346, 0.5132], ["O", "4e", 0.0401, 0.1476, 0.6881], ["O", "4e", 0.0459, 0.1494, 0.0725], ["O", "4e", 0.0734, 0.7475, 0.1736], ["O", "4e", 0.1453, 0.6067, 0.2113], ["O", "4e", 0.1606, 0.0652, 0.4339], ["O", "4e", 0.185, 0.6332, 0.7166], ["O", "4e", 0.2121, 0.2138, 0.4622], ["O", "4e", 0.3224, 0.5076, 0.2387], ["O", "4e", 0.3446, 0.5152, 0.8534], ["O", "4e", 0.3778, 0.6279, 0.1232], ["O", "4e", 0.3819, 0.6038, 0.5124], ["O", "4e", 0.4178, 0.0948, 0.587], ["O", "4e", 0.4233, 0.7141, 0.8144]], "relaxed_in": "r²SCAN+U (U = 3 eV on W)", "starting_structure": "a calculated one from the Materials Project"}, "values": {"sites": {"W1": {"Vzz_1e21_V_per_m2": -20.6, "asymmetry": 0.51}, "W2": {"Vzz_1e21_V_per_m2": 20.5, "asymmetry": 0.55}, "P1": {"Vzz_1e21_V_per_m2": 3.55, "asymmetry": 0.37}, "P2": {"Vzz_1e21_V_per_m2": 4.16, "asymmetry": 0.83}, "P3": {"Vzz_1e21_V_per_m2": -4.74, "asymmetry": 0.97}, "O1": {"Vzz_1e21_V_per_m2": 10.5, "asymmetry": 0.07, "Vzz_axis": "towards a neighbouring P", "isotope": "17O", "quadrupole_coupling_size_MHz": 6.47, "highest_NQR_line_MHz": 1.94}, "O2": {"Vzz_1e21_V_per_m2": 10.4, "asymmetry": 0.11, "Vzz_axis": "towards a neighbouring P", "isotope": "17O", "quadrupole_coupling_size_MHz": 6.45, "highest_NQR_line_MHz": 1.93}, "O3": {"Vzz_1e21_V_per_m2": 9.87, "asymmetry": 0.41, "Vzz_axis": "along b", "isotope": "17O", "quadrupole_coupling_size_MHz": 6.11, "highest_NQR_line_MHz": 1.78}, "O4": {"Vzz_1e21_V_per_m2": 9.7, "asymmetry": 0.05, "Vzz_axis": "towards a neighbouring P", "isotope": "17O", "quadrupole_coupling_size_MHz": 6.01, "highest_NQR_line_MHz": 1.8}, "O5": {"Vzz_1e21_V_per_m2": 10.6, "asymmetry": 0.33, "Vzz_axis": "towards a neighbouring P", "isotope": "17O", "quadrupole_coupling_size_MHz": 6.55, "highest_NQR_line_MHz": 1.92}, "O6": {"Vzz_1e21_V_per_m2": 10.6, "asymmetry": 0.31, "Vzz_axis": "towards a neighbouring P", "isotope": "17O", "quadrupole_coupling_size_MHz": 6.55, "highest_NQR_line_MHz": 1.93}, "O7": {"Vzz_1e21_V_per_m2": -5.33, "asymmetry": 0.47, "Vzz_axis": "towards a neighbouring W", "isotope": "17O", "quadrupole_coupling_size_MHz": 3.3, "highest_NQR_line_MHz": 0.952}, "O8": {"Vzz_1e21_V_per_m2": 13.2, "asymmetry": 0.52, "Vzz_axis": "at 26° to its shortest bond (to P)", "isotope": "17O", "quadrupole_coupling_size_MHz": 8.19, "highest_NQR_line_MHz": 2.34}, "O9": {"Vzz_1e21_V_per_m2": 9.54, "asymmetry": 0.28, "Vzz_axis": "towards a neighbouring P", "isotope": "17O", "quadrupole_coupling_size_MHz": 5.91, "highest_NQR_line_MHz": 1.75}, "O10": {"Vzz_1e21_V_per_m2": 10.9, "asymmetry": 0.22, "Vzz_axis": "at 14° to its shortest bond (to P)", "isotope": "17O", "quadrupole_coupling_size_MHz": 6.76, "highest_NQR_line_MHz": 2.01}, "O11": {"Vzz_1e21_V_per_m2": 11.6, "asymmetry": 0.1, "Vzz_axis": "towards a neighbouring P", "isotope": "17O", "quadrupole_coupling_size_MHz": 7.17, "highest_NQR_line_MHz": 2.15}, "O12": {"Vzz_1e21_V_per_m2": 10.6, "asymmetry": 0.21, "Vzz_axis": "towards a neighbouring P", "isotope": "17O", "quadrupole_coupling_size_MHz": 6.56, "highest_NQR_line_MHz": 1.95}, "O13": {"Vzz_1e21_V_per_m2": -5.71, "asymmetry": 0.19, "Vzz_axis": "towards a neighbouring W", "isotope": "17O", "quadrupole_coupling_size_MHz": 3.53, "highest_NQR_line_MHz": 1.05}}}, "ground_state": {"method": "r²SCAN+U", "program": "dft", "energy_above_hull_meV_per_atom": 4, "magnetic_order": "antiferromagnetic"}, "notes_on_the_results": {"notes": ["By Löwdin's projections, O10's p orbital along the axis of Vzz holds 1.52 electrons, and the two across it 1.76 each on average; O11's p orbital along the axis of Vzz holds 1.52 electrons, and the two across it 1.77 each on average; O8's p orbital along the axis of Vzz holds 1.48 electrons, and the two across it 1.80 each on average. These counts move charge from anions to cations, so they compare only between sites with like neighbours, and to about 0.03 electron. In our tests such counts followed large changes of a gradient, but not always those of about 10%.", "Where the asymmetry is near 1, Vzz's sign and axis say little.", "The remaining notes are on the crystal's structure and ground state.", "The electrons with a U may settle in several states, and this is the lowest that a search found in this cell."]}, "run_times": {"this_property": ["r²SCAN+U single point with electric field gradients (72 atoms, 48 k-points, spin-polarised): 9.3 min on 16 vCPUs (Intel Xeon).", "r²SCAN+U single point (72 atoms, 48 k-points, spin-polarised): 14 min on 16 vCPUs (Intel Xeon).", "Together these used 6.3 vCPU-hours."]}}